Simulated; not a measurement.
{"formula": "Li2SeO4", "space_group": "R-3", "property": "electronic permittivity and Born charges", "method": {"name": "HSE06 perturbation theory, with the ions held, on the structure from r²SCAN", "program": "dft", "known_error": "In our tests of HSE06 on 19 crystals without moments, the electronic permittivity was typically 2% from the measured one, and at worst 35% too low."}, "notes": ["The indices and the reflectance, at normal incidence, hold well below the gap and above the vibrations, and the polarisability is by Clausius and Mossotti's relation. A single permittivity is a mean over directions, and the single index and the reflectance follow from the mean electronic permittivity. The principal indices are listed lowest first, and the birefringence is their spread.", "Tensors have x along a and y in the plane of a and b, and a Born tensor is that of the atom at its site's listed position, with a row for each direction of the field. An element's sites are numbered in the structure's order.", "The structure's stability wasn't tested in HSE06.", "The remaining notes are on the crystal's structure and ground state.", "The gap in r²SCAN is typically 20 to 30% too narrow, by our tests."], "values": {"electronic_permittivity": 2.38, "refractive_index": 1.54, "principal_refractive_indices": [1.54, 1.54, 1.548], "birefringence": 0.008, "reflectance_below_the_gap": 0.046, "electronic_polarisability_Å3_per_formula_unit": 6.56, "electronic_permittivity_tensor": [[2.37, 0, 0], [0, 2.37, 0], [0, 0, 2.4]], "born_charges_e": [{"site": "Li1", "mean": 1.1, "tensor": [[1.19, -0.03, 0.21], [0.08, 1.0, -0.05], [-0.14, -0.15, 1.12]]}, {"site": "Li2", "mean": 1.11, "tensor": [[1.0, 0.11, -0.19], [0, 1.17, 0.05], [0.12, 0.14, 1.16]]}, {"site": "Se", "mean": 3.23, "tensor": [[3.27, 0.16, -0.09], [0.14, 3.21, 0.01], [0, 0.04, 3.21]]}, {"site": "O1", "mean": -1.35, "tensor": [[-1.39, 0.31, 0.04], [0.33, -1.66, 0], [-0.01, 0.03, -0.99]]}, {"site": "O2", "mean": -1.36, "tensor": [[-1.44, -0.02, -0.35], [-0.05, -0.95, -0.01], [-0.37, 0.04, -1.68]]}, {"site": "O3", "mean": -1.37, "tensor": [[-1.48, -0.01, 0.42], [0.02, -0.94, 0.04], [0.37, -0.05, -1.69]]}, {"site": "O4", "mean": -1.37, "tensor": [[-2.05, 0.1, 0], [0.11, -0.93, -0.01], [0, 0, -1.13]]}]}, "structure": {"cell": {"a": 13.954, "c": 9.306}, "sites": [["Li", "18f", 0.0163, 0.2081, 0.0856], ["Li", "18f", 0.0196, 0.212, 0.4154], ["Se", "18f", 0.0147, 0.2126, 0.7503], ["O", "18f", 0.0039, 0.3244, 0.7486], ["O", "18f", 0.0786, 0.2086, 0.8967], ["O", "18f", 0.0812, 0.2094, 0.606], ["O", "18f", 0.1042, 0.215, 0.2501]], "relaxed_in": "r²SCAN", "starting_structure": "a measured one from the Crystallography Open Database"}, "ground_state": {"method": "r²SCAN", "program": "dft", "energy_above_hull_meV_per_atom": 0, "magnetic_order": "none"}, "run_times": {"this_property": ["HSE06 single point (42 atoms, 2×2×2 k-mesh): 10 s on 16 vCPUs (AMD EPYC).", "HSE06 DFPT permittivity and Born charges with their ground state (42 atoms, 2×2×2 k-mesh, further k-points of its own for the field's response): 90 s on 32 vCPUs (Intel Xeon).", "Together these used 51 vCPU-minutes."]}}